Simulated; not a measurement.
{"material": "amorphous Sc₀.₉Hf₀.₁O₁.₅₅ on monolayer MoS₂", "family": "amorphous insulators on monolayer channels", "design": {"channel": "MoS2", "host": "Sc", "guest": "Hf", "share": 0.1, "nitrogen": 0}, "what": "one periodic stack of amorphous Sc₀.₉Hf₀.₁O₁.₅₅ and monolayer MoS₂, with two interfaces", "formula": "Hf5Mo12Sc42H8O77S24", "method": "A stack is periodic, with one perfect trigonal prismatic sheet of 12 formula units between the two faces of a film of the insulator. The film was melted and quenched alone by the learned potential PET-MAD, with every mass set to 25 u, and four hydrogens on each face, which extra anions balance (two H₂O in an oxide). Restraints kept it within 21 Å, the anions apart, and each hydrogen on an anion near its face. That potential, with D3's dispersion, laid the sheet on the film and set the stack's height. Then r²SCAN+rVV10 relaxed its atoms for up to about eight steps at Γ, and r²SCAN at one other k-point lined up the sheet and the film's middle by the potentials at their atoms. The insulator's edges are medians over 6 cells of the glass alone, which PET-MAD quenched and r²SCAN relaxed. They are from PBE0 with 1/ε∞ of exact exchange, in one snapshot of PET-MAD's zero-point and 300 K vibrations. The sheet is cut from the 2H crystal, as r²SCAN+rVV10 relaxes that. Its edges are the free sheet's in HSE06, each moved as spin–orbit coupling moves r²SCAN's. The code is our DFT code, but for the crystal, the spin–orbit shifts and the glass's ε∞, which are VASP's.", "check_against_measurements": {"summary": "This method failed its check, against 20 barriers for holes by photoemission on MoS₂ and WS₂ of one or more layers. A change of insulator was 1.31 eV off (root mean square), where 0.5 was allowed and predicting no change gives 1.28. The values were 1.0 eV off, and the worst, one each of TiO₂ and ZnO, 2.5 eV. Three changes of channel on silica were 0.95 eV off, against 0.57. Six conduction edges by internal photoemission were from 0.4 eV too low to 1.4 eV too high. These figures are from before hydrogen was tethered to the anions in the melt. The channel's gap, which the barrier for electrons subtracts, is unchecked, as are the density, the permittivity and the bonds.", "properties": {}}, "caveats": ["The barriers rest on the dipoles of the film's faces, which the potential and the assumed amount of hydrogen set, and the standard errors leave that out. The potential feels no long-range field, and nothing keeps a film unpolarised. So a stack's barriers are for the film's middle, between faces whose own can differ by 2 eV. An insulator that is grown on a sheet may meet it quite differently, and its screening of the sheet's gap isn't included.", "A stack has a gap if r²SCAN gives it over 0.3 eV at its one k-point. The others are averaged in, and the mean is unsound if they are the majority.", "By our own rule, a cell is partly crystallised if its cations' strongest Bragg peak is over half a perfect crystal's. Glassy ones have 0.15 to 0.4 of it, and some lie between.", "The hybrid's gaps of these glasses can miss those of real films by about 2 eV either way. Silica's is 9.9 eV against a measured 8.9 (Afanas'ev and Stesmans, 2000).", "The quick quench leaves defects in some films, such as molecules of water, or silicon with under four anions."], "this_stack": {"electron_barrier_ev": 2.813, "hole_barrier_ev": 0.946, "r2scan_gap_at_one_k_point_ev": 1.972}, "mean_of_all_stacks": {"electron_barrier_ev": 2.946, "hole_barrier_ev": 0.813, "percent_with_a_gap": 100.0}, "partly_crystallised": false, "strongest_bragg_peak_of_the_cations": 0.312, "closest_pair_across_without_hydrogen": {"atoms": "S–O", "angstrom": 2.99}, "hydrogens_on_no_anion": 0, "oxygens_with_two_or_more_hydrogens": 0, "quench_ps": 14.7, "structure_from_learned_potential": {"lattice_angstrom": [[11.0, 0.0, 0.0], [-5.5, 9.526, 0.0], [0.0, 0.0, 22.831]], "sites_fractional": [["Mo", 0.172, 0.6553, 0.0641], ["S", 0.8373, 0.3223, 0.9948], ["S", 0.8374, 0.3223, 0.1282], ["Mo", 0.3372, 0.987, 0.064], ["S", 0.0056, 0.6565, 0.9972], ["S", 0.0039, 0.6533, 0.1326], ["Mo", 0.1715, 0.1552, 0.0651], ["S", 0.8379, 0.8223, 0.9981], ["S", 0.8359, 0.8208, 0.1334], ["Mo", 0.3355, 0.4873, 0.0638], ["S", 0.0041, 0.1555, 0.9984], ["S", 0.004, 0.1572, 0.1326], ["Mo", 0.5024, 0.821, 0.064], ["S", 0.1707, 0.4891, 0.9951], ["S", 0.1704, 0.4889, 0.1322], ["Mo", 0.5031, 0.3205, 0.0633], ["S", 0.1697, 0.9878, 0.9966], ["S", 0.1725, 0.9889, 0.1332], ["Mo", 0.6695, 0.654, 0.0644], ["S", 0.3352, 0.3199, 0.9958], ["S", 0.3382, 0.3226, 0.1323], ["Mo", 0.836, 0.9878, 0.0654], ["S", 0.5027, 0.6543, 0.996], ["S", 0.5023, 0.6544, 0.1324], ["Mo", 0.6693, 0.1532, 0.0622], ["S", 0.3376, 0.8217, 0.9956], ["S", 0.3372, 0.8215, 0.1324], ["Mo", 0.8366, 0.4891, 0.063], ["S", 0.5018, 0.1527, 0.9951], ["S", 0.5048, 0.1542, 0.1309], ["Mo", 0.0045, 0.8219, 0.0656], ["S", 0.6698, 0.4889, 0.9951], ["S", 0.6699, 0.4868, 0.1318], ["Mo", 0.0056, 0.3241, 0.0633], ["S", 0.6706, 0.9855, 0.9958], ["S", 0.6684, 0.9888, 0.1322], ["Sc", 0.2254, 0.5849, 0.3458], ["O", 0.4916, 0.8403, 0.8288], ["O", 0.1528, 0.6324, 0.2761], ["Sc", 0.519, 0.6165, 0.3401], ["O", 0.9509, 0.1417, 0.6719], ["O", 0.3259, 0.9195, 0.2832], ["O", 0.8053, 0.3487, 0.7497], ["O", 0.1236, 0.0276, 0.6633], ["Sc", 0.8596, 0.685, 0.6291], ["Sc", 0.8713, 0.6474, 0.8022], ["O", 0.4409, 0.7535, 0.3574], ["Sc", 0.6753, 0.8601, 0.6053], ["O", 0.4757, 0.1527, 0.3758], ["O", 0.4436, 0.2128, 0.734], ["O", 0.7902, 0.3873, 0.3526], ["Sc", 0.9303, 0.9053, 0.5096], ["O", 0.6332, 0.9786, 0.6622], ["Sc", 0.9325, 0.9648, 0.713], ["O", 0.1256, 0.0622, 0.5438], ["O", 0.6582, 0.4242, 0.4388], ["O", 0.2666, 0.5686, 0.8356], ["Sc", 0.2546, 0.7274, 0.7949], ["Sc", 0.4795, 0.647, 0.8459], ["Sc", 0.7341, 0.309, 0.8331], ["O", 0.6509, 0.4497, 0.7948], ["O", 0.2858, 0.2493, 0.4197], ["O", 0.9927, 0.2783, 0.5331], ["Sc", 0.0988, 0.3363, 0.7021], ["O", 0.7922, 0.2949, 0.2535], ["Sc", 0.7834, 0.1758, 0.7016], ["Sc", 0.1108, 0.9568, 0.8401], ["Sc", 0.4698, 0.045, 0.6819], ["Sc", 0.7669, 0.5711, 0.3643], ["O", 0.2738, 0.9078, 0.8333], ["Sc", 0.1946, 0.3507, 0.8284], ["O", 0.2248, 0.8947, 0.5075], ["O", 0.0467, 0.6399, 0.784], ["O", 0.9749, 0.8643, 0.776], ["Sc", 0.9495, 0.4922, 0.2836], ["O", 0.9606, 0.1091, 0.349], ["O", 0.7346, 0.7503, 0.3408], ["Hf", 0.2698, 0.704, 0.6396], ["O", 0.4682, 0.2551, 0.2478], ["Sc", 0.6255, 0.2165, 0.44], ["O", 0.3669, 0.8308, 0.7171], ["O", 0.6978, 0.6871, 0.5583], ["O", 0.6879, 0.7869, 0.8747], ["O", 0.8628, 0.4941, 0.8697], ["O", 0.8614, 0.0056, 0.5628], ["O", 0.5574, 0.4084, 0.5372], ["O", 0.1532, 0.4392, 0.4269], ["Sc", 0.9603, 0.4269, 0.4189], ["Sc", 0.2778, 0.0642, 0.4418], ["Hf", 0.4376, 0.3, 0.8151], ["Sc", 0.9315, 0.4122, 0.5698], ["O", 0.3596, 0.7239, 0.4844], ["Sc", 0.5584, 0.7991, 0.4508], ["O", 0.7115, 0.1263, 0.8666], ["O", 0.6039, 0.9117, 0.5326], ["O", 0.3117, 0.4633, 0.3281], ["O", 0.3617, 0.4612, 0.5202], ["Sc", 0.4594, 0.4068, 0.4581], ["O", 0.9558, 0.5333, 0.4907], ["O", 0.2058, 0.5573, 0.7066], ["O", 0.0235, 0.3772, 0.332], ["O", 0.1518, 0.5605, 0.5785], ["O", 0.5265, 0.2157, 0.8612], ["Sc", 0.4229, 0.9237, 0.5139], ["Sc", 0.0742, 0.7481, 0.4532], ["Sc", 0.6539, 0.3909, 0.7096], ["O", 0.5468, 0.9827, 0.4359], ["O", 0.5773, 0.4622, 0.3187], ["O", 0.0578, 0.9506, 0.4345], ["Sc", 0.5725, 0.2532, 0.5736], ["Sc", 0.984, 0.5359, 0.7092], ["Sc", 0.0547, 0.1736, 0.5893], ["O", 0.4571, 0.1375, 0.4968], ["O", 0.095, 0.7323, 0.6491], ["O", 0.7966, 0.8166, 0.6623], ["O", 0.7837, 0.9919, 0.7629], ["Sc", 0.1611, 0.2972, 0.371], ["Hf", 0.4431, 0.9469, 0.3514], ["Sc", 0.1344, 0.7984, 0.3128], ["O", 0.5328, 0.6029, 0.4251], ["Sc", 0.7933, 0.1004, 0.5024], ["O", 0.0512, 0.9336, 0.3103], ["O", 0.2252, 0.3298, 0.6346], ["O", 0.4156, 0.4446, 0.859], ["O", 0.2465, 0.8896, 0.3934], ["O", 0.8322, 0.5885, 0.7081], ["O", 0.5818, 0.0718, 0.7587], ["Hf", 0.9026, 0.9139, 0.3765], ["O", 0.5126, 0.4455, 0.6634], ["O", 0.631, 0.0786, 0.3149], ["O", 0.5311, 0.6709, 0.7596], ["O", 0.027, 0.2951, 0.7829], ["O", 0.976, 0.0448, 0.8744], ["O", 0.7237, 0.2364, 0.5286], ["Sc", 0.5035, 0.529, 0.5836], ["Sc", 0.782, 0.9977, 0.8493], ["O", 0.793, 0.9303, 0.4475], ["O", 0.6421, 0.2278, 0.6546], ["Sc", 0.7684, 0.5558, 0.5084], ["O", 0.8661, 0.7021, 0.438], ["Sc", 0.4068, 0.5382, 0.7034], ["Sc", 0.4909, 0.0206, 0.8395], ["O", 0.2888, 0.3553, 0.7475], ["O", 0.9124, 0.6442, 0.3001], ["Sc", 0.5737, 0.8732, 0.7422], ["O", 0.9471, 0.3685, 0.6564], ["O", 0.9788, 0.7836, 0.5572], ["O", 0.3772, 0.1307, 0.618], ["O", 0.7976, 0.4919, 0.5911], ["O", 0.8173, 0.2137, 0.4231], ["O", 0.9486, 0.7699, 0.8786], ["O", 0.3598, 0.8998, 0.6032], ["O", 0.233, 0.1683, 0.8331], ["Sc", 0.6012, 0.2527, 0.3042], ["Sc", 0.2303, 0.5242, 0.5065], ["Sc", 0.8356, 0.1916, 0.3346], ["O", 0.4526, 0.6708, 0.6298], ["Sc", 0.3091, 0.2241, 0.6754], ["O", 0.0739, 0.6273, 0.385], ["Hf", 0.1799, 0.9367, 0.594], ["H", 0.5073, 0.3971, 0.2899], ["H", 0.7783, 0.2497, 0.216], ["H", 0.3817, 0.1681, 0.2418], ["H", 0.0154, 0.9355, 0.272], ["H", 0.9593, 0.5193, 0.8756], ["H", 0.7599, 0.7683, 0.8895], ["H", 0.0041, 0.0791, 0.9139], ["H", 0.9551, 0.7178, 0.9112]]}, "structure_after_r2scan": {"lattice_angstrom": [[11.0, 0.0, 0.0], [-5.5, 9.526, 0.0], [0.0, 0.0, 22.831]], "sites_fractional": [["Mo", 0.1892, 0.6353, 0.0665], ["S", 0.8564, 0.3023, 0.9971], ["S", 0.8565, 0.3015, 0.1319], ["Mo", 0.3556, 0.968, 0.0671], ["S", 0.023, 0.637, 0.9983], ["S", 0.0209, 0.6336, 0.1348], ["Mo", 0.1907, 0.1357, 0.0677], ["S", 0.855, 0.8028, 0.9997], ["S", 0.8544, 0.8015, 0.1359], ["Mo", 0.3551, 0.468, 0.0662], ["S", 0.0245, 0.1359, 0.0001], ["S", 0.0232, 0.1367, 0.1357], ["Mo", 0.522, 0.8021, 0.0664], ["S", 0.1896, 0.469, 0.9973], ["S", 0.1896, 0.4691, 0.135], ["Mo", 0.5218, 0.3014, 0.0664], ["S", 0.1887, 0.9688, 0.9987], ["S", 0.1895, 0.9682, 0.1362], ["Mo", 0.6882, 0.6351, 0.0667], ["S", 0.3551, 0.3008, 0.998], ["S", 0.3572, 0.3035, 0.1352], ["Mo", 0.8553, 0.9688, 0.0675], ["S", 0.5213, 0.6348, 0.9979], ["S", 0.5214, 0.6351, 0.1349], ["Mo", 0.6883, 0.1343, 0.0653], ["S", 0.3554, 0.8023, 0.998], ["S", 0.3553, 0.8011, 0.1354], ["Mo", 0.8548, 0.469, 0.0654], ["S", 0.5206, 0.1335, 0.9979], ["S", 0.5233, 0.1352, 0.1349], ["Mo", 0.0219, 0.8023, 0.0673], ["S", 0.6875, 0.4686, 0.9974], ["S", 0.6883, 0.4682, 0.1346], ["Mo", 0.0243, 0.3034, 0.0661], ["S", 0.6898, 0.9683, 0.9977], ["S", 0.6877, 0.9691, 0.1351], ["Sc", 0.209, 0.581, 0.3393], ["O", 0.5028, 0.8544, 0.8304], ["O", 0.1287, 0.6411, 0.2745], ["Sc", 0.5022, 0.619, 0.3377], ["O", 0.9473, 0.1479, 0.6701], ["O", 0.326, 0.9355, 0.2808], ["O", 0.7812, 0.3298, 0.7561], ["O", 0.1163, 0.0426, 0.6548], ["Sc", 0.8979, 0.6941, 0.6377], ["Sc", 0.8722, 0.6605, 0.7999], ["O", 0.4165, 0.746, 0.3448], ["Sc", 0.6754, 0.8632, 0.602], ["O", 0.4668, 0.1528, 0.377], ["O", 0.4368, 0.2146, 0.7336], ["O", 0.7727, 0.3862, 0.3607], ["Sc", 0.9309, 0.9093, 0.5037], ["O", 0.6326, 0.9808, 0.661], ["Sc", 0.9254, 0.9674, 0.7076], ["O", 0.1283, 0.0656, 0.5352], ["O", 0.6477, 0.426, 0.444], ["O", 0.2686, 0.5828, 0.8353], ["Sc", 0.2554, 0.7415, 0.795], ["Sc", 0.4811, 0.6559, 0.846], ["Sc", 0.7199, 0.3178, 0.8389], ["O", 0.6427, 0.4552, 0.7943], ["O", 0.2789, 0.2477, 0.4178], ["O", 0.9908, 0.2841, 0.5354], ["Sc", 0.1005, 0.3429, 0.6928], ["O", 0.7696, 0.3444, 0.2506], ["Sc", 0.7761, 0.173, 0.7014], ["Sc", 0.1082, 0.9681, 0.8367], ["Sc", 0.4654, 0.0476, 0.6794], ["Sc", 0.7363, 0.5721, 0.3738], ["O", 0.2723, 0.9203, 0.8324], ["Sc", 0.1923, 0.369, 0.8236], ["O", 0.2177, 0.8862, 0.5049], ["O", 0.0517, 0.6539, 0.7898], ["O", 0.9739, 0.8714, 0.7713], ["Sc", 0.9289, 0.5089, 0.2959], ["O", 0.9537, 0.1096, 0.3475], ["O", 0.7143, 0.7551, 0.3417], ["Hf", 0.2654, 0.7115, 0.6387], ["O", 0.4317, 0.2311, 0.251], ["Sc", 0.6234, 0.222, 0.4379], ["O", 0.3614, 0.8357, 0.7163], ["O", 0.6479, 0.7024, 0.5389], ["O", 0.6882, 0.7858, 0.8761], ["O", 0.8632, 0.5057, 0.8688], ["O", 0.8645, 0.0071, 0.561], ["O", 0.5573, 0.4185, 0.543], ["O", 0.1449, 0.4351, 0.4267], ["Sc", 0.9542, 0.4272, 0.4221], ["Sc", 0.2771, 0.0647, 0.4368], ["Hf", 0.4288, 0.3052, 0.8131], ["Sc", 0.9258, 0.4174, 0.5727], ["O", 0.3732, 0.7184, 0.4883], ["Sc", 0.5802, 0.7849, 0.466], ["O", 0.7019, 0.1333, 0.8673], ["O", 0.6111, 0.9346, 0.5338], ["O", 0.2978, 0.4581, 0.3248], ["O", 0.3444, 0.4494, 0.5202], ["Sc", 0.4495, 0.4013, 0.4608], ["O", 0.9489, 0.5377, 0.4919], ["O", 0.2054, 0.563, 0.7049], ["O", 0.0078, 0.3792, 0.3305], ["O", 0.1453, 0.5654, 0.5794], ["O", 0.5116, 0.2192, 0.8621], ["Sc", 0.4216, 0.9181, 0.5083], ["Sc", 0.0637, 0.7474, 0.4494], ["Sc", 0.6532, 0.3971, 0.7084], ["O", 0.5405, 0.9789, 0.4327], ["O", 0.5647, 0.4602, 0.3153], ["O", 0.055, 0.9428, 0.4266], ["Sc", 0.5664, 0.2533, 0.5712], ["Sc", 0.9763, 0.4897, 0.7355], ["Sc", 0.0573, 0.1692, 0.5859], ["O", 0.4513, 0.1403, 0.4957], ["O", 0.1117, 0.7718, 0.6432], ["O", 0.7992, 0.8098, 0.6569], ["O", 0.7793, 0.9971, 0.7609], ["Sc", 0.1538, 0.2962, 0.3708], ["Hf", 0.4436, 0.9474, 0.3491], ["Sc", 0.1359, 0.8183, 0.3099], ["O", 0.5261, 0.5918, 0.4215], ["Sc", 0.7959, 0.1098, 0.5026], ["O", 0.0462, 0.9467, 0.3021], ["O", 0.2287, 0.3377, 0.6298], ["O", 0.4047, 0.4506, 0.8557], ["O", 0.2453, 0.8868, 0.3901], ["O", 0.8464, 0.5797, 0.7138], ["O", 0.5716, 0.0688, 0.7563], ["Hf", 0.8968, 0.9109, 0.3704], ["O", 0.5067, 0.4498, 0.665], ["O", 0.6284, 0.0922, 0.3109], ["O", 0.5296, 0.6781, 0.7602], ["O", 0.0287, 0.3433, 0.7755], ["O", 0.9589, 0.0501, 0.8694], ["O", 0.7254, 0.2495, 0.5273], ["Sc", 0.4853, 0.5306, 0.583], ["Sc", 0.7599, 0.994, 0.8479], ["O", 0.7974, 0.938, 0.4454], ["O", 0.6381, 0.2317, 0.6536], ["Sc", 0.767, 0.5679, 0.5135], ["O", 0.8503, 0.7059, 0.4419], ["Sc", 0.4054, 0.546, 0.7037], ["Sc", 0.4876, 0.0295, 0.8373], ["O", 0.2781, 0.3566, 0.7446], ["O", 0.9033, 0.6665, 0.3196], ["Sc", 0.5677, 0.8767, 0.7395], ["O", 0.9389, 0.3746, 0.6601], ["O", 0.955, 0.7775, 0.554], ["O", 0.3724, 0.1335, 0.6169], ["O", 0.8011, 0.5068, 0.5951], ["O", 0.8137, 0.2126, 0.4233], ["O", 0.9546, 0.7853, 0.878], ["O", 0.3673, 0.9076, 0.5995], ["O", 0.222, 0.1789, 0.8323], ["Sc", 0.5861, 0.2619, 0.3038], ["Sc", 0.2208, 0.5224, 0.5061], ["Sc", 0.8287, 0.1928, 0.3358], ["O", 0.4487, 0.678, 0.6319], ["Sc", 0.3083, 0.2314, 0.6737], ["O", 0.0693, 0.6204, 0.3863], ["Hf", 0.1888, 0.9491, 0.588], ["H", 0.4804, 0.3958, 0.293], ["H", 0.7667, 0.3068, 0.2121], ["H", 0.3658, 0.131, 0.2508], ["H", 0.0601, 0.0126, 0.2718], ["H", 0.9606, 0.532, 0.8727], ["H", 0.7673, 0.7767, 0.8893], ["H", 0.0002, 0.1007, 0.9051], ["H", 0.9666, 0.7297, 0.9075]]}, "definitions": "The barrier for holes is the channel's valence edge less the insulator's, and that for electrons is the insulator's conduction edge less the channel's. By our own rule, the glass's valence edge passes over one filled level for every 20 anions, which in oxides usually puts it 0.2 to 0.7 eV under the highest, and with nitrogen can put it further. Its conduction edge passes over up to as many empty levels that are spread over fewer than ten atoms.", "run_times": ["r²SCAN and HSE06 on the channel in our DFT code, 2 runs (3 to 12 atoms): 8 to 30 s each on 16 vCPUs (AMD EPYC, Intel Xeon).", "melt, quench and vibrations of the glass with PET-MAD, 6 runs (102 atoms): 848 to 882 s each on 4 vCPUs (Intel Xeon).", "r²SCAN relaxation of the glass in our DFT code, 6 runs (102 atoms): 96 to 300 s each on 16 vCPUs (AMD EPYC, Intel Xeon).", "levels of the glass in our DFT code, once with HSE06 and twice with dielectric-dependent PBE0, 6 runs (102 atoms): 408 to 604 s each on 16 vCPUs (AMD EPYC, Intel Xeon).", "melt and quench of the film with PET-MAD, 16 runs (132 atoms): 2,021 to 2,594 s each on 4 vCPUs (AMD EPYC).", "relaxation of the sheet on the film with PET-MAD and D3, 16 runs (168 atoms): 514 to 681 s each on 4 vCPUs (AMD EPYC).", "r²SCAN+rVV10 relaxation of the stack in our DFT code, 16 runs (168 atoms): 72 to 140 s each on 16 vCPUs (AMD EPYC, Intel Xeon)."]}